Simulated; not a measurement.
{"formula": "FeIr2", "space_group": "I4/mmm", "property": "electric field gradients and quadrupole couplings", "method": {"name": "r²SCAN", "program": "dft", "known_error": "These runs use the DFT code's usual PAW data, as the ground state did."}, "notes": ["The gradients are for atoms at rest. Vzz is the tensor's principal value of largest size. A coupling is the size of eQVzz/h, for the isotope's tabulated quadrupole moment Q (Stone, IAEA, INDC(NDS)-0833, 2021).", "Spin–orbit coupling is left out, which can move the gradients at and beside Ir. In our tests it moved some heavy elements' by next to nothing, and Bi's in Bi₂Se₃ by over half.", "The gradients are those of the magnetic state, whose order, uneven filling of the orbitals or slight distortion can give a site a gradient or an asymmetry that the structure's symmetry forbids. Where it makes a site's atoms differ, the largest is given. An NQR line leaves out the hyperfine field of that order, which would split it.", "The remaining notes are on the crystal's structure and ground state.", "r²SCAN puts the magnetic metals Cr, Fe and Co too low in energy beside many of their compounds, so one that has been made can seem unstable, most of all where that element is among its competing phases.", "r²SCAN can give a metal moments that are too large, or that the real one lacks, and can choose the wrong order."], "caution": "Some of these results are doubtful; see the notes after them.", "structure": {"cell": {"a": 2.722, "c": 10.957}, "sites": [["Fe", "2a", 0, 0, 0], ["Ir", "4e", 0, 0, 0.3379]], "relaxed_in": "r²SCAN", "starting_structure": "a calculated one from the Alexandria database"}, "values": {"sites": {"Fe": {"Vzz_1e21_V_per_m2": -2.06, "asymmetry": 0.88}, "Ir": {"Vzz_1e21_V_per_m2": 3.91, "asymmetry": 0.3, "Vzz_axis": "along c", "isotope": "191Ir", "quadrupole_coupling_size_MHz": 77.1, "highest_NQR_line_MHz": 39.1}}}, "ground_state": {"method": "r²SCAN", "program": "dft", "energy_above_hull_meV_per_atom": 70, "magnetic_order": "antiferromagnetic"}, "notes_on_the_results": {"notes": ["By Löwdin's projections in the DFT code, Ir's d orbitals hold 7.97 electrons, and dxy + dx²−y² − (dxz + dyz)/2 − dz² is −0.06, with z along the axis of Vzz. These counts move charge from anions to cations, so they compare only between sites with like neighbours, and to about 0.03 electron. A positive imbalance makes Vzz more positive, but uneven p orbitals, which aren't counted, often outweigh it.", "The gradient at Ir is less sure than the known error says.", "At Fe, a coarser mesh of k-points may change the gradient by up to a quarter, or by 0.04 × 10²¹ V/m² where it is small.", "Where the asymmetry is near 1, Vzz's sign and axis say little.", "The remaining notes are on the crystal's structure and ground state.", "Another structure of this formula, one from Alexandria in space group C2/m, lies 20 meV per atom below the crystal."]}, "run_times": {"this_property": ["r²SCAN single point with electric field gradients (6 atoms, 4,992 k-points, spin-polarised): 62 s on 16 vCPUs (Intel Xeon).", "r²SCAN single point with electric field gradients on a coarser k-mesh as a check (6 atoms, 2,304 k-points, spin-polarised): 84 s on 4 vCPUs (Intel Xeon).", "r²SCAN single point (6 atoms, 1,050 k-points, spin-polarised): 35 s on 4 vCPUs (AMD EPYC).", "Together these used 24 vCPU-minutes."]}}